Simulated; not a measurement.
{"material": "amorphous Si₀.₉La₀.₁O₁.₆₇N₀.₁₉ on 4H-SiC", "family": "amorphous insulators on GaN and silicon carbide", "design": {"channel": "4H-SiC", "host": "Si", "guest": "La", "share": 0.1, "nitrogen": 0.1}, "what": "one cell of amorphous Si₀.₉La₀.₁O₁.₆₇N₀.₁₉", "formula": "La4N8O66Si36", "method": "Quenched from the melt with the learned potential PET-MAD, which also gave the vibrations, and relaxed with its cell in r²SCAN (our DFT code). The gap with vibrations is from one snapshot, so its difference from the gap at rest is noisy. A gap is at Γ. It passes over one filled level for every 20 anions, and up to as many empty ones that are spread over fewer than ten atoms. The optical permittivity is from r²SCAN in VASP.", "check_against_measurements": {"summary": "Barriers for holes were compared with 18 photoemission values from three groups, mostly of simple oxides on GaN. A change of insulator within one group's values was 0.63 eV off, against 1.03 eV for predicting no change, but among the metal oxides alone it was hardly better than predicting no change. Barriers for electrons failed the same check (1.6 eV off, no better than no change), and oxynitrides, the interface's own dipole and the other properties are unchecked.", "properties": {"barrier for holes": {"bar": "missed, with an error in a change of 0.63 eV, where 0.5 was allowed and predicting no change gives 1.03", "least_change_taken_as_resolved": "0.65 eV"}}, "failed": {"barrier for electrons": "an error in a change of 1.63 eV, against a bar of 0.50 and 1.60 for predicting no change"}}, "known_limit": "Against 12 measured cases on GaN and SiC, ten of this method's conduction edges were within about 0.8 eV, as often high as low. MgO's was about 3 eV too low, and that of an oxide of Al and Ti 1.5 eV too high. So a change in the barrier for electrons between insulators was no better than predicting none.", "caveats": ["By our own rule, a cell is partly crystallised if its cations' strongest Bragg peak is over half a perfect crystal's. Glassy ones have 0.15 to 0.4 of it, and some lie between.", "The hybrid's gaps of these glasses can miss those of real films by about 2 eV either way. Silica's is 9.9 eV against a measured 8.9 (Afanas'ev and Stesmans, 2000), and MgO's barriers on GaN are 2.3 eV for holes and 0.1 for electrons, against a measured 1.2 and 2.8 (Supardan and colleagues, 2019)."], "quench_ps": 13.8, "partly_crystallised": false, "density_g_cm3": 2.787, "optical_permittivity_zz": 2.504, "gap_ev": {"r2scan": 4.537, "hse06": 5.589, "dielectric_dependent_pbe0": 7.748, "dielectric_dependent_pbe0_with_vibrations": 7.48}, "cations": {"La": {"anions_around": 7.25, "median_bond_angstrom": 2.662}, "Si": {"anions_around": 4.0, "median_bond_angstrom": 1.628}}, "largest_force_left_ev_angstrom": 0.048, "structure_from_learned_potential": {"lattice_angstrom": [[11.75, 0.0, 0.0], [0.0, 11.75, 0.0], [0.0, 0.0, 11.75]], "sites_fractional": [["Si", 0.7902, 0.3795, 0.897], ["O", 0.5428, 0.9977, 0.9674], ["O", 0.8082, 0.4938, 0.9685], ["O", 0.1161, 0.4345, 0.7162], ["O", 0.3665, 0.9438, 0.3831], ["O", 0.9215, 0.8819, 0.0931], ["Si", 0.7046, 0.5922, 0.3042], ["La", 0.3253, 0.6078, 0.7967], ["O", 0.3104, 0.7832, 0.6639], ["Si", 0.6963, 0.8376, 0.2648], ["O", 0.3223, 0.4516, 0.6329], ["O", 0.008, 0.1183, 0.7137], ["Si", 0.0913, 0.2985, 0.0105], ["Si", 0.4507, 0.8034, 0.6735], ["O", 0.6307, 0.8362, 0.1471], ["O", 0.6665, 0.2017, 0.7024], ["O", 0.3764, 0.503, 0.3078], ["Si", 0.8957, 0.9835, 0.1792], ["O", 0.7451, 0.088, 0.9153], ["O", 0.2714, 0.7401, 0.1502], ["Si", 0.1497, 0.9811, 0.197], ["Si", 0.4937, 0.6425, 0.0059], ["O", 0.1594, 0.5185, 0.5045], ["O", 0.1468, 0.6722, 0.3457], ["Si", 0.5851, 0.2769, 0.7768], ["Si", 0.4617, 0.9021, 0.9019], ["O", 0.0275, 0.3194, 0.1303], ["N", 0.7417, 0.4886, 0.3996], ["O", 0.1117, 0.4616, 0.2864], ["O", 0.5528, 0.4434, 0.5312], ["O", 0.6723, 0.0396, 0.4966], ["O", 0.4169, 0.1598, 0.0722], ["O", 0.9118, 0.3602, 0.3146], ["O", 0.3394, 0.2996, 0.2328], ["Si", 0.2115, 0.9457, 0.9388], ["Si", 0.4375, 0.3845, 0.5808], ["O", 0.1549, 0.9397, 0.0643], ["O", 0.1677, 0.2976, 0.5507], ["O", 0.0246, 0.2075, 0.9314], ["Si", 0.4105, 0.3697, 0.3278], ["Si", 0.0384, 0.346, 0.2644], ["O", 0.6878, 0.2683, 0.4504], ["Si", 0.4552, 0.8418, 0.4124], ["O", 0.8995, 0.3688, 0.809], ["N", 0.506, 0.8506, 0.5488], ["O", 0.1096, 0.7189, 0.7149], ["Si", 0.5264, 0.1333, 0.9948], ["La", 0.6433, 0.1265, 0.3187], ["O", 0.9339, 0.9506, 0.5659], ["O", 0.9412, 0.0046, 0.889], ["La", 0.4358, 0.8632, 0.1438], ["Si", 0.4473, 0.6181, 0.2808], ["Si", 0.0164, 0.4451, 0.8137], ["Si", 0.8778, 0.7999, 0.9915], ["O", 0.5497, 0.3636, 0.3175], ["Si", 0.7438, 0.585, 0.0478], ["N", 0.5919, 0.8801, 0.3607], ["O", 0.2162, 0.2505, 0.0483], ["Si", 0.8058, 0.9804, 0.8527], ["Si", 0.8766, 0.437, 0.4287], ["Si", 0.0453, 0.0236, 0.6081], ["O", 0.4741, 0.6419, 0.147], ["Si", 0.6373, 0.9065, 0.5018], ["O", 0.0466, 0.1166, 0.5031], ["O", 0.7209, 0.5409, 0.1766], ["O", 0.759, 0.7197, 0.3052], ["O", 0.1754, 0.8803, 0.2881], ["O", 0.4716, 0.9066, 0.766], ["O", 0.4829, 0.6791, 0.7198], ["N", 0.1548, 0.9504, 0.644], ["N", 0.2596, 0.0792, 0.2173], ["O", 0.8891, 0.3605, 0.539], ["O", 0.3835, 0.3328, 0.4611], ["O", 0.9721, 0.5736, 0.8037], ["O", 0.1612, 0.0539, 0.8724], ["O", 0.6671, 0.3753, 0.8351], ["Si", 0.1449, 0.1999, 0.4568], ["O", 0.4588, 0.1295, 0.3241], ["O", 0.9793, 0.7668, 0.9034], ["Si", 0.337, 0.0726, 0.3466], ["Si", 0.9857, 0.7077, 0.7781], ["O", 0.0877, 0.4141, 0.9313], ["O", 0.8022, 0.2829, 0.9954], ["O", 0.8917, 0.7629, 0.6953], ["O", 0.7961, 0.9419, 0.27], ["O", 0.9593, 0.5515, 0.4198], ["O", 0.6261, 0.6122, 0.9858], ["O", 0.106, 0.2479, 0.334], ["O", 0.6321, 0.1644, 0.0842], ["O", 0.2611, 0.1292, 0.4445], ["O", 0.5712, 0.611, 0.339], ["O", 0.7436, 0.8298, 0.5437], ["Si", 0.8366, 0.8771, 0.6364], ["Si", 0.0936, 0.554, 0.3882], ["O", 0.2076, 0.8386, 0.8522], ["N", 0.7781, 0.9765, 0.7175], ["O", 0.0198, 0.0236, 0.2254], ["N", 0.3798, 0.7362, 0.3413], ["Si", 0.0334, 0.097, 0.8494], ["O", 0.7776, 0.8638, 0.923], ["Si", 0.6352, 0.3934, 0.4289], ["Si", 0.3052, 0.1995, 0.1417], ["Si", 0.2355, 0.7541, 0.279], ["La", 0.8112, 0.1741, 0.5952], ["N", 0.4601, 0.7749, 0.9625], ["O", 0.5244, 0.2111, 0.8833], ["O", 0.346, 0.964, 0.9586], ["O", 0.8309, 0.6895, 0.0553], ["Si", 0.1862, 0.4233, 0.5977], ["O", 0.4783, 0.3217, 0.697], ["O", 0.8379, 0.1004, 0.1284], ["Si", 0.1892, 0.8365, 0.7102], ["Si", 0.7616, 0.1584, 0.0296], ["O", 0.4135, 0.549, 0.9465]]}, "structure_after_r2scan": {"lattice_angstrom": [[11.736, -0.1, -0.042], [-0.1, 11.879, 0.17], [-0.042, 0.17, 11.689]], "sites_fractional": [["Si", 0.7873, 0.382, 0.8977], ["O", 0.5448, 0.0028, 0.9676], ["O", 0.7989, 0.4935, 0.9704], ["O", 0.1118, 0.4364, 0.709], ["O", 0.3671, 0.9421, 0.384], ["O", 0.9212, 0.8778, 0.0998], ["Si", 0.702, 0.5911, 0.3055], ["La", 0.3213, 0.6014, 0.7893], ["O", 0.3093, 0.7875, 0.672], ["Si", 0.6981, 0.8367, 0.2684], ["O", 0.3215, 0.4467, 0.6291], ["O", 0.0079, 0.1178, 0.7107], ["Si", 0.0922, 0.2948, 0.0074], ["Si", 0.4499, 0.8068, 0.6789], ["O", 0.6355, 0.8413, 0.1483], ["O", 0.6656, 0.2028, 0.7029], ["O", 0.374, 0.5037, 0.304], ["Si", 0.8974, 0.9799, 0.1821], ["O", 0.7525, 0.0882, 0.9146], ["O", 0.2724, 0.7497, 0.1474], ["Si", 0.151, 0.9814, 0.1983], ["Si", 0.4898, 0.651, 0.0066], ["O", 0.1621, 0.511, 0.4943], ["O", 0.1462, 0.6692, 0.3379], ["Si", 0.5853, 0.2771, 0.7747], ["Si", 0.4632, 0.9088, 0.9024], ["O", 0.0281, 0.3145, 0.1266], ["N", 0.742, 0.4842, 0.398], ["O", 0.1093, 0.4624, 0.2757], ["O", 0.5525, 0.4384, 0.5288], ["O", 0.6736, 0.0365, 0.4954], ["O", 0.4191, 0.16, 0.0746], ["O", 0.9117, 0.3563, 0.3105], ["O", 0.3406, 0.3, 0.2292], ["Si", 0.2128, 0.9528, 0.9389], ["Si", 0.4353, 0.3805, 0.5777], ["O", 0.1548, 0.9479, 0.0642], ["O", 0.1682, 0.2926, 0.5525], ["O", 0.0238, 0.2054, 0.9287], ["Si", 0.4088, 0.3718, 0.3239], ["Si", 0.0383, 0.345, 0.2598], ["O", 0.6849, 0.2657, 0.4485], ["Si", 0.4546, 0.8404, 0.414], ["O", 0.8969, 0.3741, 0.8105], ["N", 0.5044, 0.8505, 0.5513], ["O", 0.1113, 0.721, 0.7235], ["Si", 0.5272, 0.1349, 0.9968], ["La", 0.6467, 0.1269, 0.3178], ["O", 0.9307, 0.9529, 0.5667], ["O", 0.9462, 0.0014, 0.8898], ["La", 0.439, 0.8678, 0.1461], ["Si", 0.4464, 0.6199, 0.2822], ["Si", 0.0167, 0.4463, 0.8114], ["Si", 0.8775, 0.798, 0.9974], ["O", 0.5476, 0.3662, 0.3147], ["Si", 0.737, 0.5844, 0.0476], ["N", 0.5929, 0.8768, 0.3625], ["O", 0.2173, 0.2482, 0.0456], ["Si", 0.8089, 0.9799, 0.8556], ["Si", 0.8768, 0.4318, 0.4237], ["Si", 0.0441, 0.0236, 0.6075], ["O", 0.4732, 0.648, 0.1485], ["Si", 0.6368, 0.9044, 0.504], ["O", 0.0482, 0.1149, 0.4992], ["O", 0.7126, 0.5413, 0.1779], ["O", 0.758, 0.7177, 0.3069], ["O", 0.1764, 0.8785, 0.2885], ["O", 0.4737, 0.9111, 0.7657], ["O", 0.481, 0.6828, 0.7253], ["N", 0.1526, 0.9501, 0.6438], ["N", 0.2605, 0.0796, 0.2196], ["O", 0.8904, 0.3537, 0.5351], ["O", 0.3803, 0.332, 0.4577], ["O", 0.9759, 0.5743, 0.8078], ["O", 0.1653, 0.061, 0.8691], ["O", 0.6661, 0.3766, 0.8305], ["Si", 0.1485, 0.1989, 0.4556], ["O", 0.4616, 0.1272, 0.3233], ["O", 0.9788, 0.7642, 0.9108], ["Si", 0.3389, 0.0712, 0.3485], ["Si", 0.9866, 0.7087, 0.7855], ["O", 0.0917, 0.4103, 0.9264], ["O", 0.8012, 0.2827, 0.9957], ["O", 0.8932, 0.7656, 0.7015], ["O", 0.7997, 0.9392, 0.2764], ["O", 0.9602, 0.5456, 0.4127], ["O", 0.6198, 0.6146, 0.9845], ["O", 0.1101, 0.2513, 0.3327], ["O", 0.636, 0.1602, 0.085], ["O", 0.2642, 0.1285, 0.445], ["O", 0.5694, 0.6091, 0.343], ["O", 0.7418, 0.8291, 0.5496], ["Si", 0.8358, 0.878, 0.6409], ["Si", 0.0936, 0.5498, 0.3787], ["O", 0.2038, 0.8461, 0.8577], ["N", 0.7783, 0.9753, 0.7202], ["O", 0.0218, 0.021, 0.228], ["N", 0.3797, 0.7356, 0.3418], ["Si", 0.0355, 0.0975, 0.8475], ["O", 0.779, 0.8644, 0.9282], ["Si", 0.6338, 0.3901, 0.427], ["Si", 0.3067, 0.1994, 0.1414], ["Si", 0.2361, 0.7553, 0.2768], ["La", 0.8101, 0.1711, 0.5965], ["N", 0.4639, 0.7844, 0.967], ["O", 0.525, 0.2139, 0.8847], ["O", 0.3482, 0.9695, 0.9563], ["O", 0.8277, 0.686, 0.0576], ["Si", 0.1848, 0.4187, 0.5932], ["O", 0.4757, 0.3175, 0.6953], ["O", 0.8413, 0.0962, 0.1283], ["Si", 0.1886, 0.8401, 0.7162], ["Si", 0.7651, 0.1562, 0.0289], ["O", 0.4031, 0.5617, 0.9497]]}, "run_times": ["r²SCAN and HSE06 on the channel's crystal in our DFT code (8 atoms): 8 s on 16 vCPUs (Intel Xeon).", "melt, quench and vibrations of the glass with PET-MAD, 6 runs (114 atoms): 1,972 to 2,677 s each on 4 vCPUs (AMD EPYC).", "r²SCAN relaxation of the glass in our DFT code, 6 runs (114 atoms): 191 to 504 s each on 16 vCPUs (Intel Xeon).", "levels of the glass in our DFT code, once with HSE06 and twice with dielectric-dependent PBE0, 6 runs (114 atoms): 348 to 663 s each on 16 vCPUs (Intel Xeon).", "melt and quench of the insulator on the channel with PET-MAD, 10 runs (288 atoms): 1,220 to 2,070 s each on 16 vCPUs (AMD EPYC).", "r²SCAN relaxation of the stack in our DFT code, 10 runs (384 atoms): 210 to 698 s each on 16 vCPUs (Intel Xeon)."]}